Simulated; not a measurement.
{"formula": "KBaNpO4", "space_group": "I4mm", "property": "relaxed structure and formation energy", "method": {"name": "r²SCAN+U (U = 1 eV on Np)", "program": "dft", "known_error": "On 18 oxides and halides of Np and Pu in our tests, each left out of the fit of its elements' energies, it missed measured formation enthalpies by 0.04 eV per atom on average, but, partly against estimated enthalpies, it put some halides 0.05 to 0.27 too low."}, "notes": ["A learned potential took the relaxation's first steps, and DFT finished it. No distortion of lower symmetry was looked for, except any that an order of spins or orbitals brings, so the crystal may be unstable against one.", "The values with spin–orbit coupling rest on a further run, with no atom moved and the spins started along c. All the others leave it out.", "The hull is built from a list of measured and predicted phases of these elements, in the same method. Most of those were relaxed by a learned potential and then loosely by DFT, which in a few left the potential's cell as it was.", "The energies of the metals with a U, and of O₂, F₂ and Cl₂, each have a shift that is fitted to measured formation enthalpies.", "A label such as O1 counts that element's sites, in the structure's order.", "The formation energy is relative to bcc K, bcc Ba, Np's fitted energy and O₂'s fitted energy.", "Our list of phases has no other structure of this formula, so none was compared.", "The moments on neptunium are the spins alone, without the orbital moment, which opposes the spin and is usually as large or larger. The real moments on neptunium, and their order, may be quite different, or they may vanish.", "Neptunium has no stable isotope, so this crystal is radioactive.", "Its gap is called direct or indirect in the zone of the magnetic cell, which is twice as large as the crystal's primitive cell and folds its bands.", "The formation energy isn't corrected for spin–orbit coupling.", "In our tests on NpO₂ and PuO₂, the gap in r²SCAN+U was 0.9 to 1.4 eV too narrow (against the measured gaps in McCleskey et al., J. Appl. Phys. 113, 013515, 2013).", "With spin–orbit coupling a gap in r²SCAN+U is usually too narrow, so it needn't be nearer the real one than the gap without.", "r²SCAN+U can choose the wrong magnetic order, or give one to a crystal that really has none."], "caution": "Some of these results are doubtful; see the notes after them.", "structure": {"cell": {"a": 4.419, "c": 13.093}, "sites": [["K", "2a", 0, 0, 0], ["Ba", "2a", 0, 0, 0.2909], ["Np", "2a", 0, 0, 0.6425], ["O", "2a", 0, 0, 0.4895], ["O", "2a", 0, 0, 0.7974], ["O", "4b", 0, 0.5, 0.1537]], "relaxed_in": "r²SCAN+U (U = 1 eV on Np)", "before_relaxation": {"source": "a calculated one from the Alexandria database", "space_group": "I4mm", "cell": {"a": 4.401, "c": 13.356}, "sites": [["K", "2a", 0, 0, 0], ["Ba", "2a", 0, 0, 0.2946], ["Np", "2a", 0, 0, 0.6443], ["O", "2a", 0, 0, 0.4925], ["O", "2a", 0, 0, 0.7988], ["O", "4b", 0, 0.5, 0.1544]]}}, "values": {"formation_energy_eV_per_atom": -2.994, "energy_above_hull_meV_per_atom": 0, "band_gap_eV": 1.94, "gap_is_direct": false, "least_direct_gap_eV": 2.01, "density_g_per_cm3": 6.2, "volume_Å3_per_atom": 18.27, "magnetic_order": "antiferromagnetic", "kind_of_order_is_decided_in_this_method": true, "net_moment_μB_per_formula_unit": 0.0, "band_gap_with_spin_orbit_eV": 1.77, "dimensions_of_bonding": 3, "is_polar": true, "nearest_neighbours_Å": {"Np–O": 2.0, "Ba–O": 2.6, "K–O": 2.65}, "neighbours": {"K": "9 O (1 at 2.65, 4 at 2.99 and 4 at 3.13 Å)", "Ba": "9 O (1 at 2.60, 4 at 2.85 and 4 at 3.13 Å)", "Np": "6 O (1 at 2.00, 1 at 2.03 and 4 at 2.21 Å) [NpO₆ octahedron, uneven bonds, angles 86 to 94°]", "O1": "1 Np at 2.00 Å, 1 Ba at 2.60 Å and 4 K at 3.13 Å", "O2": "1 Np at 2.03 Å, 1 K at 2.65 Å and 4 Ba at 3.13 Å", "O3": "2 Np at 2.21 Å (172° apart), 2 Ba at 2.85 Å and 2 K at 2.99 Å"}, "shortest_distances_of_other_pairs_Å": {"K–Np": 3.64, "Ba–Np": 3.68, "K–Ba": 3.81}, "lowest_mixture_of_other_formulas": [{"formula": "BaNpO3", "space_group": "Pnma", "share_of_atoms": 0.357, "formation_energy_eV_per_atom": -3.444, "structure_is_by_analogy": true}, {"formula": "Ba3NpO6", "space_group": "P2_1/c", "share_of_atoms": 0.238, "formation_energy_eV_per_atom": -3.19, "structure_is_from": "our own calculations"}, {"formula": "K4NpO5", "space_group": "P-1", "share_of_atoms": 0.238, "formation_energy_eV_per_atom": -2.35, "structure_is_by_analogy": true}, {"formula": "K2NpO4", "space_group": "I4/mmm", "share_of_atoms": 0.167, "formation_energy_eV_per_atom": -2.67, "structure_is_from": "the Materials Project"}], "energy_above_that_mixture_meV_per_atom": 0}, "notes_on_the_results": {"notes": ["Through its 9 O, Ba shares faces with 4 Ba and 4 Np, and corners with 4 Ba and 1 Np. Through its 6 O, Np shares faces with 4 Ba, and corners with 1 Ba and 4 Np (Np–O–Np 172°). That count leaves out K.", "The relaxed crystal is itself among the listed phases, one from Alexandria.", "An order of the f orbitals strains the crystal by up to 0.3% and shifts atoms by up to 0.05 Å, which is averaged out in the structure that is given.", "Occupations of the f shells' natural orbitals, out of 1 for each spin, with U = 1 eV on Np: Np, majority 1.00, 0.99, 0.42, 0.20, 0.18, 0.09, 0.08 and minority 0.26, 0.15 × 2, 0.08 × 2, 0.05, 0.00. These 5f orbitals are found without spin–orbit coupling, which would mix them, so the real states are combinations of them.", "The electrons with a U may settle in several states, and this is the lowest that a search found in this cell. The orbitals with a U have less symmetry than the starting structure, and the atoms were free to follow."]}, "run_times": {"relaxation_and_ground_state": ["The learned potential PET-OMat, first guess at the structure, which DFT may not use (7 atoms): 10 s on 4 vCPUs (Intel Xeon).", "r²SCAN+U single point, 15 runs: from 17 s (7 atoms, 72 k-points, light settings) to 73 s (7 atoms, 72 k-points, spin-polarised) on 4 vCPUs (Intel Xeon), summing to 11 min.", "r²SCAN+U single point (28 atoms, 24 k-points, spin-polarised, light settings): 22 s on 16 vCPUs (Intel Xeon).", "r²SCAN+U search for the lowest filling of the orbitals, 3 runs (spin-polarised, light settings): from 39 s (14 atoms, 12 k-points) to 2.5 min (7 atoms, 32 k-points) on 4 vCPUs (Intel Xeon), summing to 4.3 min.", "r²SCAN+U relaxation, 3 runs (7 atoms, 72 k-points, spin-polarised): from 4.2 min (8 steps) to 4.9 min (9 steps) on 4 vCPUs (Intel Xeon), summing to 13 min.", "r²SCAN+U relaxation, 2 runs (spin-polarised): 63 s (7 atoms, 300 k-points, 2 steps) and 2.3 min (14 atoms, 150 k-points, 6 steps) on 16 vCPUs (Intel Xeon).", "r²SCAN+U single point with band energies, 3 runs (14 atoms, 150 k-points, spin-polarised): from 31 s (bands at 10 k-points) to 47 s (bands at 52 k-points) on 16 vCPUs (Intel Xeon), summing to 2.1 min.", "r²SCAN+U single point with band energies (14 atoms, 24 k-points, bands at 12 k-points, spin-polarised): 66 s on 4 vCPUs (Intel Xeon).", "r²SCAN+U+SOC single point with band energies, 2 runs (14 atoms, 24 k-points): 1.8 min (bands at 12 k-points) and 14 min (with a search for the band edges over many further k-points) on 16 vCPUs (Intel Xeon).", "Together these used 7.9 vCPU-hours."]}}